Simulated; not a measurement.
{"formula": "Tl2CaGeBr6", "space_group": "R3", "property": "refractive index and optical absorption", "method": {"name": "r²SCAN+rVV10 by independent particles, moved to HSE06's gap, without excitons, local fields, phonons or spin–orbit coupling", "program": "dft", "known_error": "In our tests on 54 crystals with direct gaps over 1.2 eV, it missed the refractive index measured below the gap by 3% on average, while Abbe numbers were about a quarter too high, and absorption near the edge was often only half the measured."}, "notes": ["If p, d or f levels of Tl form a band edge, spin–orbit coupling mixes them, which can brighten a weak or forbidden transition, though not one that parity forbids, and can shrink the spread between polarisations.", "The onsets share the error of HSE06's gap. In our tests on ten halides of Tl or Pb, HSE06 without spin–orbit coupling missed the measured gap by 0.3 eV on average, either way.", "In our tests on five halides of Tl or Pb, HSE06's gap with the coupling was 0.4 to 1.0 eV narrower than the measured one.", "Coordinates of k are in the reciprocal axes of the conventional cell.", "The remaining notes are on the crystal's structure and ground state.", "Without spin–orbit coupling, the gap in r²SCAN+rVV10 of a halide of Tl or Pb is typically about 10% too narrow.", "With spin–orbit coupling a gap in r²SCAN+rVV10 is usually too narrow, so it needn't be nearer the real one than the gap without."], "caution": "Some of these results are doubtful; see the notes after them.", "structure": {"cell": {"a": 7.816, "c": 18.601}, "sites": [["Tl", "3a", 0, 0, 0], ["Tl", "3a", 0, 0, 0.4963], ["Ca", "3a", 0, 0, 0.7284], ["Ge", "3a", 0, 0, 0.2281], ["Br", "9b", 0.0842, 0.3355, 0.3058], ["Br", "9b", 0.0896, 0.7428, 0.8071]], "relaxed_in": "r²SCAN+rVV10", "starting_structure": "a calculated one from the Alexandria database"}, "values": {"refractive_index_at_long_wavelengths": 2.1, "electronic_permittivity": 4.43, "refractive_index_at_589_nm": 2.2, "refractive_index_at_589_nm_by_polarisation": {"across c": 2.21, "along c": 2.16}, "birefringence_at_long_wavelengths": 0.049, "birefringence_at_589_nm": 0.054, "abbe_number": 16, "onset_of_direct_absorption_at_1_per_μm_eV": 4.07, "onset_above_band_gap_eV": 0.14, "onset_of_direct_absorption_at_10_per_μm_eV": 4.21, "direct_absorption_at_589_nm_per_μm": 0, "efficiency_of_an_ideal_solar_cell_0.5_μm_thick_by_direct_absorption_percent": 0.0}, "ground_state": {"method": "r²SCAN+rVV10", "program": "dft", "energy_above_hull_meV_per_atom": 55, "magnetic_order": "none"}, "notes_on_the_results": {"notes": ["Every transition is moved up by 0.51 eV, which makes the least direct gap 3.93 eV, as in HSE06. That is also its band gap.", "The transition across r²SCAN+rVV10's least direct gap, at the zone-boundary point k = (0, 0, 1.5), is weak: its Kane energy 2|p|²/m is 0.57 eV, as a mean over polarisations (0.00 across c and 1.7 along c). The first transition at that point whose mean Kane energy is 1 eV or more lies 0.58 eV higher.", "Some polarisation reaches 1 per μm at 3.96 eV, and at 4.11 eV all of them do, a spread of 0.15 eV. By axis, it is first reached at 4.11 eV across c and 3.96 eV along c.", "Up to 11 eV, the mean ε₂, smoothed by 0.1 eV, has peaks of 5.1 at 4.8 eV and 10 at 6.5 eV.", "Spin–orbit coupling, which is left out, narrows the least direct gap by 0.15 eV, and may move the onsets by as much."]}, "run_times": {"this_property": ["HSE06 single point with band energies (10 atoms, 16 k-points, bands at 4 k-points): 26 s on 16 vCPUs (Intel Xeon).", "r²SCAN+rVV10 single point with independent-particle optics (10 atoms, 4×4×4 k-mesh, 108 bands, k·p interpolation between the k-points): 69 s on 4 vCPUs (Intel Xeon).", "r²SCAN+rVV10 single point with independent-particle optics (10 atoms, 4×4×4 k-mesh, 1 k-point for the optics, 29 empty bands): 44 s on 4 vCPUs (Intel Xeon).", "Together these used 14 vCPU-minutes."]}}